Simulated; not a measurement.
{"formula": "MgMn5O8", "space_group": "I-4m2", "property": "piezoelectric response", "method": {"name": "r²SCAN+U (U = 1.7 eV on Mn), from the Berry phases and stresses of strained cells, the Born charges and the vibrations at Γ, at 0 K, with those charges from Berry phases, and with the electronic permittivity in HSE06, in its magnetic order and averaged over that order's domains", "program": "dft", "known_error": "In our tests of r²SCAN on three crystals like wurtzite, d₃₃ was 2 to 20% from the measured one, and a soft crystal's coefficients, or those whose electrons' and atoms' parts largely cancel, can be much further off; none of those tests was on a magnet."}, "notes": ["Perturbation theory here doesn't take r²SCAN with spin, so the electronic permittivity, on which k² and g rest in part, is HSE06's. In our tests HSE06's electronic permittivity was 5% below the measured one in MnO, and 7 to 25% below PBEsol+U's in four oxides.", "The coefficients are the independent ones of one structural domain, in Voigt's notation, with x along a and y in the plane of a and b. e is for a held strain, and d for a free crystal. Both change sign in the inverted crystal.", "The remaining notes are on the crystal's structure and ground state.", "In our tests on oxides, the gap in r²SCAN with a U missed measured ones by 0.5 eV on average, and was about as often too wide as too narrow.", "r²SCAN+U can choose the wrong magnetic order, or give one to a crystal that really has none."], "caution": "Some of these results are doubtful; see the notes after them.", "structure": {"cell": {"a": 5.754, "c": 9.415}, "sites": [["Mg", "2a", 0, 0, 0], ["Mn", "2c", 0, 0.5, 0.25], ["Mn", "8i", 0.2512, 0, 0.3757], ["O", "8i", 0.2221, 0, 0.6172], ["O", "8i", 0.2741, 0, 0.129]], "relaxed_in": "r²SCAN+U (U = 1.7 eV on Mn)", "starting_structure": "a calculated one from the Materials Project"}, "values": {"largest_longitudinal_e_C_per_m2": 0.04, "largest_longitudinal_d_pC_per_N": 0.3, "largest_shear_d_pC_per_N": 0.9, "size_of_hydrostatic_d_pC_per_N": 0.0, "largest_longitudinal_g_mV_m_per_N": 3.4, "largest_thickness_coupling_k2_percent": 0.0, "largest_shear_thickness_coupling_k2_percent": 0.1, "largest_clamped_film_e31f_C_per_m2": 0.06, "largest_harvesting_figure_GPa": 0.03, "e_C_per_m2": {"e15": -0.05, "e31": 0.01}, "d_pC_per_N": {"d15": -0.9, "d31": 0.1}, "elastic_constants_GPa": {"C11": 287, "C12": 79.1, "C13": 105, "C33": 170, "C44": 60.7, "C66": 26.4}}, "ground_state": {"method": "r²SCAN+U", "program": "dft", "energy_above_hull_meV_per_atom": 2, "magnetic_order": "ferrimagnetic", "kind_of_order_is_decided_in_this_method": false}, "notes_on_the_results": {"notes": ["The longitudinal e is largest in size along (x, y, z) = (0.82, 0.00, 0.58), at −0.04 C/m². Of that, +0.07 comes from the electrons with the atoms held, and −0.11 from the atoms' shifts, to which the vibration at 228 cm⁻¹ (40% O, 35% Mg and 26% Mn, by kinetic energy) gives −0.09.", "A plate's most nearly longitudinal thickness vibration has a coupling k² of under 0.1%, however the plate is cut. A shear thickness vibration's k² is up to 0.1%, with the normal along a. Its motion is along (x, y, z) = (0.00, 0.00, 1.00), with an e of 0.05 C/m² in size and a stiffness at zero field of 60.7 GPa. The static permittivity along that normal is 10.3.", "In a film that its substrate holds in the plane, the transverse coefficient e₃₁,f, which is the charge on its faces for a stretch in the plane, is up to 0.06 C/m² in size, with the film's normal along (x, y, z) = (0.74, 0.00, 0.68). With that normal, e₃₁,f is +0.06 C/m² for a stretch along (x, y, z) = (−0.68, 0.00, 0.74), against +0.01 for one across that. Of the +0.06, −0.06 comes from the electrons with the atoms held, and +0.12 from the atoms' shifts, to which the vibration at 165 cm⁻¹ (90% Mn, by kinetic energy) gives +0.09. The harvesting figure e₃₁,f²/ε is under 0.1 GPa.", "In size, the largest longitudinal d is 0.3 pC/N, along (x, y, z) = (0.82, 0.00, 0.58). The largest voltage coefficient g of a plate with electrodes on its faces, which is d over the free crystal's permittivity, both along its normal, is 3.4 mV m/N, along (x, y, z) = (0.82, 0.00, 0.57). The largest shear coefficient of any cut is 0.9 pC/N in size, with the field along a, and the shear in a plane that contains the field. The crystal isn't polar, so an equal pressure on all sides gives no polarisation.", "No total e here reaches 0.1 C/m², and two programs' values can differ by 0.02 C/m², so e and the figures that follow from it are rough.", "For comparison, the crystal was relaxed again and calculated wholly in PBEsol, with a U of 3.9 eV on Mn. Its volume there is 0.3% larger. Its gap on the k-mesh is then 1.32 eV. That gives a largest longitudinal e of 0.08 C/m² and d of 0.4 pC/N. That relaxation, and any run in PBEsol with phonons or Berry phases, count in this record's times, but not in its values.", "The remaining notes are on the crystal's structure and ground state.", "The magnetic order is undecided, since most of the net moment is that of Mn spins, alone or in chains or layers, on which the other spins' couplings largely cancel, and no order was obtained that differs only in that these alternate.", "In its magnetic order, a distortion strains the crystal by up to 0.4% and shifts atoms by up to 0.01 Å, which is averaged out in the structure that is given."]}, "run_times": {"this_property": ["r²SCAN+U finite-difference Γ-point phonons with their ground state (14 atoms, 144 k-points, spin-polarised): 18 min on 16 vCPUs (Intel Xeon).", "r²SCAN+U single point with Berry-phase polarisation, 52 runs (14 atoms, spin-polarised): from 18 s (6×6×6 k-mesh) to 62 s (7×7×7 k-mesh) on 16 vCPUs, summing to 30 min.", "HSE06 single point (14 atoms, 60 k-points, spin-polarised): 2.6 min on 16 vCPUs (AMD EPYC).", "HSE06 DFPT permittivity and Born charges with their ground state (14 atoms, 60 k-points, further k-points of its own for the field's response, spin-polarised): 5.9 min on 32 vCPUs (Intel Xeon).", "PBEsol+U single point, 4 runs (14 atoms, spin-polarised): from 9 s (32 k-points, light settings) to 20 s (60 k-points) on 4 vCPUs (AMD EPYC), summing to 56 s.", "PBEsol+U single point (14 atoms, 245 k-points, spin-polarised): 18 s on 16 vCPUs (AMD EPYC).", "PBEsol+U search for the lowest filling of the orbitals, 2 runs (14 atoms, 16 k-points, spin-polarised, light settings): 6 to 9 s each on 4 vCPUs (AMD EPYC).", "PBEsol+U relaxation (14 atoms, 60 k-points, spin-polarised, 5 steps): 14 s on 16 vCPUs (AMD EPYC).", "PBEsol+U single point with band energies, 2 runs (14 atoms, 245 k-points, spin-polarised): 17 s (bands at 23 k-points) and 24 s (bands at 124 k-points) on 16 vCPUs (AMD EPYC).", "PBEsol+U DFPT Γ-point phonons, permittivity and Born charges with their ground state (14 atoms, 144 k-points, further k-points of its own for the field's response, spin-polarised): 95 s on 16 vCPUs (AMD EPYC).", "PBEsol+U single point with Berry-phase polarisation, 5 runs (14 atoms, 6×6×6 k-mesh, spin-polarised): 56 to 63 s each on 4 vCPUs (Intel Xeon), summing to 5.0 min.", "PBEsol+U single point with Berry-phase polarisation, 4 runs (14 atoms, 6×6×6 k-mesh, spin-polarised): 24 to 44 s each on 16 vCPUs, summing to 2.3 min.", "Together these used 18 vCPU-hours."]}}